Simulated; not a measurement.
{"formula": "Bi2Te2Se", "space_group": "R-3m", "property": "point defect", "of": {"defect": "Te vacancy"}, "method": {"name": "HSE06 supercell at one k-point, with the atoms held where r²SCAN+rVV10 left them after a search in PBEsol, and corrected for its size", "program": "VASP 6.6.1, with our DFT code for the band gap and the permittivities, and pydefect 0.10.1 for the correction", "known_error": "Seven anion vacancies' levels were 0.5 eV from measured ones on average."}, "notes": ["Charges from +2 to 0 were calculated, in a supercell of 50 atoms whose images lie 11.4 Å apart. There, at one mean-value k-point, away from Γ, VASP relaxed seven defect structures with PBEsol, and then, with r²SCAN+rVV10, the best at each charge that the defect held. A relaxation stops, often at its first step in the second functional, once it is predicted to gain under 4 meV more in the first or 8 meV in the second, and that gain is counted. One that runs out of steps may have up to 50 meV left. The size correction (after Kumagai and Oba) uses a static permittivity of 18 to 83 by axis.", "The remaining notes are on the crystal's structure and ground state.", "The ground state's two gaps alone don't show whether spin–orbit coupling has inverted the bands.", "Without spin–orbit coupling, the gap in r²SCAN+rVV10 of a compound of Pb, Bi or Po can be far wider than the real one, as it is in PbTe and Bi₂Te₃.", "With spin–orbit coupling a gap in r²SCAN+rVV10 is usually too narrow, unless the bands are inverted, so it needn't be nearer the real one than the gap without."], "caution": "Some of these results are doubtful; see the notes after them.", "structure": {"cell": {"a": 4.303, "c": 30.935}, "sites": [["Bi", "6c", 0, 0, 0.3931], ["Te", "6c", 0, 0, 0.2168], ["Se", "3a", 0, 0, 0]], "relaxed_in": "r²SCAN+rVV10", "starting_structure": "a calculated one from the Materials Project"}, "values": {"host_band_gap_eV": 0.71, "stable_charges": null, "transition_levels": [{"charges": "+2/0", "above_valence_band_eV": null, "below_conduction_band_eV": null}]}, "ground_state": {"method": "r²SCAN+rVV10", "program": "our DFT code", "energy_above_hull_meV_per_atom": 0, "magnetic_order": "none"}, "notes_on_the_results": {"notes": ["VASP then ran HSE06 on three of the defect's structures and on the perfect cell, with the atoms held. Those are the states that were stable in r²SCAN or might become so, and the hybrid hasn't tested any other charge. The valence-band top is the perfect cell's highest level, moved by r²SCAN's step from its k-point to the true top, and the gap of 0.7 eV is HSE06's by our DFT code. These values leave out spin–orbit coupling, which narrows the ground state's gap by 0.31 eV.", "As the Fermi level rises through the gap, the defect's charge seems to go from +2 to 0. (+2/0) isn't settled: at a charge of +1, not every starting structure settled in the search for a distortion that traps its electron. Whatever that state's energy, the charges +2 and 0 cross 0.70 eV above the valence-band top and 0.01 eV below the conduction-band bottom. The charge of 0 may not be stable at all, since the state at a charge of +1 may lie lower. No negative state was found to be stable in the gap.", "Counting from the valence-band top, the study from r²SCAN+rVV10's energies, in the same gap, has (+2/0) at 0.53 eV.", "At a charge of +2, its 3 nearest Bi (at first 3.04 Å away) move about 0.25 Å outwards. At a charge of 0, its 3 nearest Bi (at first 3.04 Å away) move by up to 0.3 Å inwards.", "No run was made at a negative charge, since the search stops where PBEsol shows no level of the defect's own for more electrons, so such a state isn't ruled out. Not every starting structure settled in the search for a distortion that traps an electron at a charge of +2, so a lower state at a charge of +1 may have been missed.", "These further numbers aren't settled. By HSE06's own states, at +2, +1 and 0, (+2/+1) lies 0.16 eV inside the conduction band."]}, "run_times": {"this_property": ["Our DFT code, r²SCAN single point, 2 runs (5 atoms): 3 s (64 k-points) and 4 s (338 k-points) on 4 vCPUs (AMD EPYC).", "Our DFT code, r²SCAN single point with band energies, 3 runs (5 atoms): from 6 s (147 k-points, bands at 3 k-points) to 7 s (147 k-points, bands at 88 k-points) on 4 vCPUs (AMD EPYC), summing to 19 s.", "Our DFT code, HSE06 single point with band energies (5 atoms, 100 k-points, bands at 4 k-points): 6.5 min on 16 vCPUs (AMD EPYC).", "Our DFT code, r²SCAN DFPT Γ-point phonons, permittivity and Born charges with their ground state (5 atoms, 338 k-points, further k-points of its own for the field's response): 79 s on 16 vCPUs (AMD EPYC).", "pydefect, finite-size charge corrections, 8 runs: 2 s each on 4 vCPUs, summing to 16 s.", "Its runs, timed or not, include those on the perfect crystal, and the semilocal search for the defect's structures."]}}